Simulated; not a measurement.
{"material": "amorphous Co₈₄B₈Ta₄Zr₄", "nominal_atomic_percent": {"B": 8.0, "Co": 84.0, "Ta": 4.0, "Zr": 4.0}, "how_its_cells_were_made": "The learned potential PET-OMat-S 1.0 cooled 4 melts of about 100 atoms (starting temperature 2600 to 2800 K) at 72 to 77 K/ps, with its pressure corrected to DFT's, to 45% of their starting temperature, and then to 300 K in a few ps. VASP, in r²SCAN at one k-point, with collinear spin from a ferromagnetic start, then relaxed each glass's atoms and volume at 0 K. So fast a quench leaves more disorder than a real glass has, and the composition may really crystallise or unmix.", "cell": "Number 4 of 4. One cell's values scatter about the glass's.", "atoms_in_the_cell": {"B": 8, "Co": 84, "Ta": 4, "Zr": 4}, "structure": {"method": "A learned potential's quench, relaxed in r²SCAN by VASP.", "cubic_cell_side_angstrom": 10.382, "positions_angstrom": {"B": [[6.84, 4.12, 8.3], [1.97, 9.42, 6.38], [5.57, 0.02, 2.17], [7.07, 7.18, 9.0], [8.42, 7.05, 3.13], [1.2, 2.13, 1.13], [9.92, 4.23, 4.14], [9.57, 4.39, 7.98]], "Co": [[3.89, 1.97, 7.56], [3.77, 8.74, 5.11], [10.31, 2.95, 2.62], [9.32, 7.61, 9.25], [7.57, 6.6, 0.49], [9.42, 7.77, 1.4], [8.4, 3.19, 9.18], [5.27, 6.15, 1.22], [1.68, 0.29, 0.31], [7.07, 1.98, 7.5], [5.35, 8.01, 8.27], [5.29, 8.15, 0.2], [3.04, 8.8, 9.42], [5.67, 0.1, 0.19], [3.87, 0.06, 3.5], [2.71, 0.81, 5.53], [10.3, 7.34, 3.84], [1.84, 1.12, 2.89], [6.74, 2.82, 5.07], [9.91, 9.65, 10.26], [10.04, 8.96, 5.69], [2.14, 5.1, 6.45], [1.49, 6.34, 8.44], [5.76, 7.19, 4.47], [6.54, 1.97, 1.32], [6.17, 10.35, 8.16], [7.02, 4.31, 0.67], [7.91, 8.45, 7.48], [1.6, 7.42, 5.61], [7.76, 3.58, 3.03], [3.61, 6.24, 4.91], [10.2, 0.72, 4.03], [0.99, 3.96, 8.52], [3.52, 9.64, 1.29], [7.46, 9.0, 9.82], [2.13, 3.71, 2.05], [3.81, 9.89, 7.41], [2.13, 5.18, 0.08], [9.34, 10.28, 8.12], [9.06, 2.6, 4.99], [4.16, 4.24, 0.45], [5.42, 3.74, 6.91], [5.79, 4.88, 4.71], [8.98, 9.25, 3.3], [1.1, 6.31, 1.91], [3.09, 7.32, 1.09], [5.74, 5.51, 9.23], [3.54, 5.51, 2.68], [1.13, 2.69, 4.63], [8.34, 5.36, 4.76], [0.03, 1.8, 9.76], [5.87, 8.79, 6.19], [10.04, 0.69, 1.69], [0.05, 4.17, 6.13], [6.94, 8.14, 2.15], [7.9, 0.97, 9.7], [9.72, 2.24, 7.46], [8.06, 1.26, 3.23], [6.88, 5.77, 2.8], [7.79, 10.21, 1.44], [8.14, 5.56, 8.69], [5.67, 1.68, 3.43], [1.65, 0.58, 8.27], [1.51, 9.51, 4.31], [2.4, 7.6, 3.36], [4.37, 5.88, 7.02], [4.62, 8.14, 2.72], [3.71, 6.52, 9.39], [5.36, 3.9, 2.44], [1.29, 5.29, 4.12], [0.47, 0.65, 6.26], [1.85, 2.65, 6.88], [8.04, 4.03, 6.74], [2.42, 2.63, 9.88], [0.79, 8.67, 7.93], [8.71, 2.51, 1.02], [3.78, 0.64, 9.48], [1.07, 7.75, 10.29], [7.94, 7.86, 4.95], [3.42, 4.27, 8.4], [6.28, 9.61, 3.92], [3.08, 7.71, 7.27], [1.05, 9.05, 2.01], [9.35, 5.36, 2.55]], "Ta": [[5.52, 2.62, 9.46], [3.86, 1.83, 1.5], [5.2, 0.85, 5.74], [6.74, 6.25, 6.77]], "Zr": [[3.62, 3.31, 4.6], [9.96, 4.96, 0.1], [8.06, 0.2, 5.75], [9.77, 6.53, 6.7]]}}, "density": {"method": "The volume that VASP's r²SCAN gave after the learned potential's quench.", "known_error": "Against 31 measured amorphous metals it was 3% high on average, and its root-mean-square error in a change was 9%.", "g_per_cm3": 9.09}}